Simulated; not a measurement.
{"formula": "PdIrVS4", "space_group": "Imma", "property": "band gap", "method": {"name": "HSE06, without phonons or spin–orbit coupling", "program": "dft", "known_error": "In our tests HSE06 left no gap in two magnets that are measured to have one of about 1 eV or more."}, "notes": ["The calculation keeps the crystal's symmetry, so it could miss a gap that needs orbitals or charges to order, or atoms to pair.", "Spin–orbit coupling, which is left out, can open a gap in a partly filled 4d or 5d shell.", "The remaining notes are on the crystal's structure and ground state.", "Without a U, r²SCAN can turn an insulating sulfide or selenide with moments into a metal, as r²SCAN did GaV₄S₈ in our tests, though most such metals had no gap in HSE06 either.", "r²SCAN can give a metal moments that are too large, or that the real one lacks, and can choose the wrong order."], "caution": "The crystal's structure or ground state is in some doubt; see the notes after the results.", "values": {"band_gap_eV": 0.0}, "structure": {"cell": {"a": 7.04, "b": 7.375, "c": 9.456}, "sites": [["Pd", "4e", 0, 0.25, 0.6265], ["Ir", "4a", 0, 0, 0], ["V", "4c", 0.25, 0.25, 0.25], ["S", "8h", 0, 0.0274, 0.2508], ["S", "8i", 0.2139, 0.25, -0.005]], "relaxed_in": "r²SCAN", "starting_structure": "a calculated one from the Alexandria database"}, "ground_state": {"method": "r²SCAN", "program": "dft", "energy_above_hull_meV_per_atom": 95, "band_gap_eV": 0.0, "band_gap_with_spin_orbit_eV": 0.0, "magnetic_order": "ferromagnetic", "kind_of_order_is_decided_in_this_method": false}, "notes_on_the_results": {"notes": ["Neither spin has a gap at the Fermi level in HSE06.", "The remaining notes are on the crystal's structure and ground state.", "The magnetic order is undecided, since the lowest states are too close to rank with confidence."]}, "run_times": {"this_property": ["HSE06 single point with band energies, 2 runs (14 atoms, 4×4×4 k-mesh, bands at 9 k-points, spin-polarised): 91 to 96 s each on 16 vCPUs (AMD EPYC).", "PBEsol+U single point, 2 runs (14 atoms, 16 k-points, spin-polarised): 9 to 10 s each on 4 vCPUs (Intel Xeon).", "PBEsol+U search for the lowest filling of the orbitals (14 atoms, 16 k-points, spin-polarised, light settings): 2.1 min on 4 vCPUs (AMD EPYC).", "Together these used 60 vCPU-minutes."]}}